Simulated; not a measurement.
{"formula": "Y2AgAu3Al4", "space_group": "P-4m2", "property": "relaxed structure and formation energy", "method": {"name": "r²SCAN", "program": "our DFT code", "known_error": "On alloys and other crystals with few anions or none in our tests, it missed measured formation enthalpies by 0.05 eV per atom and volumes by 1.5% on average. Its competing phases and elements may have used one too. Put on one zero, their energies agreed within 0.13 meV per atom in nine of ten, but about one magnetic run in fifty ended in another state."}, "notes": ["A learned potential took the relaxation's first steps, and DFT finished it. No distortion of lower symmetry was looked for, except any that an order of spins or orbitals brings, so the crystal may be unstable against one.", "The values with spin–orbit coupling rest on a further run, with no atom moved. All the others leave it out. In our tests on six compounds, our DFT code and VASP differed by 0.01 eV per atom on average in the coupling's effect on the formation energy.", "The hull is built from a list of measured and predicted phases of these elements, in the same method. Most of those were relaxed by a learned potential and then loosely by DFT, which in a few left the potential's cell as it was.", "In our tests the cohesive energies of 22 transition metals missed by 0.4 eV per atom on average, and a compound carries its elements' errors in proportion.", "The states at the Fermi level are averaged over about 0.1 eV.", "A label such as Au1 counts that element's sites, in the structure's order.", "The formation energy is relative to hcp Y (ferromagnetic in r²SCAN, unlike the real metal; the moments lower that metal by about 40 meV per Y atom), fcc Ag, fcc Au and fcc Al.", "Our list of phases has no other structure of this formula, so none was compared."], "values": {"formation_energy_eV_per_atom": -0.703, "energy_above_hull_meV_per_atom": 0, "cohesive_energy_eV_per_atom": 4.28, "band_gap_eV": 0.0, "states_at_fermi_level_per_eV_per_atom": 0.41, "unenhanced_sommerfeld_coefficient_mJ_per_K2_per_mol_of_atoms": 0.96, "density_g_per_cm3": 8.39, "volume_Å3_per_atom": 19.49, "magnetic_order": "none", "formation_energy_with_spin_orbit_eV_per_atom": -0.732, "band_gap_with_spin_orbit_eV": 0.0, "states_at_fermi_level_with_spin_orbit_per_eV_per_atom": 0.41, "dimensions_of_bonding": 3, "is_polar": false, "nearest_neighbours_Å": {"Au–Al": 2.46, "Ag–Al": 2.57, "Y–Au": 3.27}, "neighbours": {"Y": "6 Au (4 at 3.27 and 2 at 3.41 Å), 8 Al (4 at 3.28 and 4 at 3.40 Å) and 2 Ag at 3.41 Å", "Ag": "4 Al at 2.57 Å, 4 Au at 3.03 Å and 4 Y at 3.41 Å [distorted cuboctahedron]", "Au1": "4 Al at 2.57 Å, 4 Ag at 3.03 Å and 4 Y at 3.41 Å [distorted cuboctahedron]", "Au2": "5 Al (1 at 2.46 and 4 at 2.57 Å) and 4 Y at 3.27 Å", "Al1 and Al2": "4 Au at 2.57 Å, 4 Al at 3.03 Å and 4 Y at 3.40 Å [distorted cuboctahedron]", "Al3": "3 Au (1 at 2.46 and 2 at 2.57 Å), 2 Ag at 2.57 Å and 4 Y at 3.28 Å"}, "lowest_mixture_of_other_formulas": [{"formula": "Y3Au4Al7", "space_group": "C2/m", "share_of_atoms": 0.467, "formation_energy_eV_per_atom": -0.75, "structure_is_from": "Alexandria"}, {"formula": "YAu2Al2", "space_group": "P4/nmm", "share_of_atoms": 0.333, "formation_energy_eV_per_atom": -0.786, "structure_is_by_analogy": true}, {"formula": "YAuAl", "space_group": "Pnma", "share_of_atoms": 0.1, "formation_energy_eV_per_atom": -0.885, "structure_is_from": "the Materials Project"}, {"formula": "Ag", "share_of_atoms": 0.1}], "energy_above_that_mixture_meV_per_atom": -2}, "structure": {"cell": {"a": 4.289, "c": 10.596}, "sites": [["Y", "2g", 0, 0.5, 0.2508], ["Ag", "1a", 0, 0, 0], ["Au", "1b", 0.5, 0.5, 0], ["Au", "2g", 0, 0.5, 0.6336], ["Al", "1c", 0.5, 0.5, 0.5], ["Al", "1d", 0, 0, 0.5], ["Al", "2g", 0, 0.5, 0.8659]], "relaxed_in": "r²SCAN", "before_relaxation": {"source": "a calculated one from the Alexandria database", "space_group": "P-4m2", "cell": {"a": 4.32, "c": 10.647}, "sites": [["Y", "2g", 0, 0.5, 0.2499], ["Ag", "1a", 0, 0, 0], ["Au", "1b", 0.5, 0.5, 0], ["Au", "2g", 0, 0.5, 0.6333], ["Al", "1c", 0.5, 0.5, 0.5], ["Al", "1d", 0, 0, 0.5], ["Al", "2g", 0, 0.5, 0.8654]]}}, "notes_on_the_results": {"notes": ["The relaxed crystal is itself among the listed phases, one from Alexandria.", "No lower state came from starting with parallel or opposed spins."]}, "run_times": {"relaxation_and_ground_state": ["The learned potential PET-MAD, first guess at the structure, which DFT may not use (10 atoms): 10 s on 4 vCPUs (Intel Xeon).", "Our DFT code, r²SCAN single point, 8 runs (10 atoms): from 14 s (196 k-points, light settings) to 36 s (192 k-points, spin-polarised, light settings) on 4 vCPUs (AMD EPYC), summing to 3.0 min.", "Our DFT code, r²SCAN single point, 4 runs (20 atoms, spin-polarised, light settings): from 14 s (98 k-points) to 33 s (96 k-points) on 16 vCPUs (AMD EPYC), summing to 87 s.", "Our DFT code, r²SCAN relaxation (10 atoms, 196 k-points, 4 steps): 19 s on 4 vCPUs (AMD EPYC).", "Our DFT code, r²SCAN relaxation (10 atoms, 432 k-points, 4 steps): 13 s on 16 vCPUs (AMD EPYC).", "Our DFT code, r²SCAN single point with band energies (10 atoms, 256 k-points, bands at 115 k-points): 13 s on 16 vCPUs (AMD EPYC).", "Our DFT code, r²SCAN single point with density of states (10 atoms, 147 k-points, 1,176-point k-mesh for the density of states): 16 s on 16 vCPUs (AMD EPYC).", "Our DFT code, r²SCAN+SOC single point with density of states (10 atoms, 147 k-points, 1,176-point k-mesh for the density of states): 32 s on 16 vCPUs (AMD EPYC).", "Together these used 57 vCPU-minutes."]}}